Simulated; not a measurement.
{"conductor": "CuAl2 (θ phase)", "boundary": "Σ5 (310)[001] symmetric tilt boundary", "disorientation_deg": 36.9, "series": ["The resistance of grain boundaries in CuAl2 (θ phase): symmetric tilt about [001]", "The resistance of grain boundaries in CuAl2 (θ phase): twins by 180° about the boundary's normal", "The resistance of the Σ5 (310)[001] symmetric tilt boundary in θ phase conductors"], "method": "Landauer transmission at zero bias between two semi-infinite perfect crystals, from plane-wave PAW DFT in our DFT code, in r²SCAN, PBEsol and LAK (the meta-GGA of Lebeda, Aschebrock and Kümmel), all on one structure. The junction's potential comes from a slab of 162 atoms, with about 15 Å or more of each crystal, k-points that span 38 Å or more, a Gaussian smearing of 0.1 eV and no search for lower electronic states. The program then solved that slab again with Fermi–Dirac occupations at 300 K, on k-points that it chose for an error of 1% in the resistance (131 inequivalent ones in r²SCAN, where the table of runs counts the first run's). Each crystal's potential comes from a bulk run of its own. The plane waves fade out smoothly around 450 eV in r²SCAN, 360 eV in PBEsol and 570 eV in LAK. The conductance per area, G, is averaged over the electrons' energies at 300 K, with the atoms at rest, and is summed over 759 inequivalent k-points in r²SCAN, which the program refined. With G₁ and G₂ the perfect crystals' ballistic conductances, the specific resistance is 1/G − (1/G₁ + 1/G₂)/2, a formula that takes the arriving electrons' directions to be randomised. 1 fΩ m² is 10⁻¹⁵ Ω m².", "structure_found_by": "The clean boundary is flat, ordered and at 0 K. 829 trials on interatomic potentials, ranked by the learned potential PET-MAD, proposed its forms, at the crystal's own composition. r²SCAN relaxed the best in a periodic bicrystal, whose boundaries are about 13 Å apart, and this is the lowest that ended soundly, or the simplest that ties with it. It was then set between two perfect crystals at r²SCAN's lattice, which were held at the offset of that bicrystal's grains, and r²SCAN relaxed the 21 Å between them again, in a slab with about 7 Å or more of each.", "tests": "On 15 ordered grain boundaries in 11 conductors, 25 Å of each crystal in the slab changed the resistance by at most 0.5%. Relaxing a region about 10 Å thicker around each of those boundaries changed its resistance by at most 2%. As a second code, SIESTA with TBtrans repeated 200 of our smaller ordered boundaries in PBEsol, on the same structures and by the same formula. Of those, 95 had a guest, and 183 were drawn at random. It gave no result on 2 more. Our DFT code's whole resistance differed from SIESTA's by a median 1.3%, and by at most 20%.", "lab_check": "We found no usable measurement of the resistance of a boundary or fault in such a compound. On elemental metals' clean boundaries this method missed its lab check, as in earlier studies, since real polycrystals resisted up to several times as much.", "doubts": ["Some of these results are doubtful; see the notes after them."], "results": {"r²SCAN": {"specific_resistance_fOhm_m2": 0.503, "conductance_per_fOhm_m2": 0.6322, "perfect_crystal's_ballistic_conductance_per_fOhm_m2": 0.926, "percent_of_channels_reflected": 31.8, "program's_estimate_of_the_k_sum's_error_in_the_conductance_percent": 0.7}, "PBEsol": {"specific_resistance_fOhm_m2": 0.449, "conductance_per_fOhm_m2": 0.6697, "perfect_crystal's_ballistic_conductance_per_fOhm_m2": 0.957, "percent_of_channels_reflected": 30.0, "program's_estimate_of_the_k_sum's_error_in_the_conductance_percent": 0.7}, "LAK": {"specific_resistance_fOhm_m2": 0.524, "conductance_per_fOhm_m2": 0.6163, "perfect_crystal's_ballistic_conductance_per_fOhm_m2": 0.91, "percent_of_channels_reflected": 32.3, "program's_estimate_of_the_k_sum's_error_in_the_conductance_percent": 0.6}}, "range_across_methods_as_percent_of_their_mean": 15.3, "resistivity_that_one_such_boundary_across_a_line_every_10_nm_would_add_uOhm_cm": {"r²SCAN": 5.03, "PBEsol": 4.49, "LAK": 5.24}, "copper_calculated_likewise": {"boundary": "Σ5 (210)[001] symmetric tilt boundary", "specific_resistance_fOhm_m2": {"r²SCAN": 0.142, "PBEsol": 0.14, "LAK": 0.146}, "this_boundary's_over_that": {"r²SCAN": 3.5, "PBEsol": 3.2, "LAK": 3.6}}, "the_boundary": {"about": "In r²SCAN, for the clean boundary in the periodic bicrystal. A bond joins unlike atoms within 3.2 Å. An atom is disturbed if its neighbours lie, as a root mean square, over a tenth of the shortest bond from their places in either grain.", "lattice_constants_A": [6.001, 6.001, 4.8], "energy_J_m2": 0.273, "excess_volume_A3_per_A2": 0.07, "repeat's_area_A2": 45.5, "the_boundary's_plane_is": "a mirror", "disturbed_atoms_per_nm2": 22.0, "net_bonds_missing_per_nm2": 0.0, "shortest_distances_A": {"bicrystal": {"Al–Al": 2.64, "Al–Cu": 2.38, "Cu–Cu": 2.35}, "bulk": {"Al–Al": 2.7, "Al–Cu": 2.56, "Cu–Cu": 2.4}}}, "its_electrons": {"method": "r²SCAN", "percent_reflected_at_0.15_eV_below_the_Fermi_level_at_it_and_0.15_eV_above": [32, 32, 32], "least_and_most_Bader_charge_e": {"between_the_crystals": {"Al": [0.15, 1.27], "Cu": [-2.14, -2.02]}, "in_the_lower_crystal": {"Cu": -2.1, "Al": 1.05}}}, "structure": {"repeat_in_the_plane_A": [[4.7997, 0.0, 0.0], [2.3999, 9.4891, 0.0]], "lower_crystal": {"fills_the_heights_below_A": 2.88, "vectors_A": [[4.7997, 0.0, 0.0], [-2.3999, 9.4891, 0.0], [-2.3999, 3.7956, 1.8978]], "atoms_A": [["Cu", 6.0, 8.54, 3.829], ["Cu", 8.4, 8.54, 3.829], ["Al", 4.8, 5.089, 5.987], ["Al", 7.2, 10.093, 5.467], ["Al", 4.8, 8.28, 6.071], ["Al", 7.2, 6.902, 5.382]]}, "atoms_between_A": [["Al", 4.8, 3.108, 3.486], ["Al", 4.8, 6.303, 3.561], ["Cu", 6.0, 8.542, 3.825], ["Cu", 3.599, 8.542, 3.825], ["Al", 2.4, 1.289, 4.092], ["Al", 2.4, 4.489, 4.176], ["Al", 2.4, 6.908, 5.377], ["Al", 4.8, 0.605, 5.467], ["Cu", 1.201, 2.844, 5.724], ["Cu", 3.599, 2.844, 5.724], ["Al", 4.8, 5.088, 5.978], ["Al", 4.8, 8.292, 6.068], ["Al", 2.4, 1.207, 7.29], ["Al", 2.4, 4.416, 7.33], ["Cu", 3.601, 6.656, 7.614], ["Cu", 5.999, 6.656, 7.614], ["Al", 2.4, 8.898, 7.879], ["Al", 4.8, 2.562, 7.964], ["Al", 4.8, 4.991, 9.134], ["Al", 4.8, 8.188, 9.264], ["Cu", 3.596, 0.934, 9.554], ["Cu", 1.204, 0.934, 9.554], ["Al", 2.4, 3.198, 9.723], ["Al", 2.4, 6.378, 9.832], ["Al", 4.8, 2.55, 11.071], ["Al", 2.4, 8.773, 11.105], ["Cu", 3.572, 4.752, 11.362], ["Cu", 1.227, 4.752, 11.362], ["Al", 4.8, 6.942, 11.713], ["Al", 2.4, 0.7, 11.833], ["Al", 2.4, 3.121, 13.351], ["Al", 2.4, 6.105, 13.351], ["Al", 4.8, 4.271, 13.351], ["Al", 4.8, 1.198, 13.351], ["Cu", 6.002, 8.444, 13.351], ["Cu", 3.598, 8.444, 13.351], ["Al", 2.4, 0.7, 14.869], ["Al", 4.8, 6.942, 14.989], ["Cu", 1.227, 4.752, 15.34], ["Cu", 3.572, 4.752, 15.34], ["Al", 2.4, 8.773, 15.598], ["Al", 4.8, 2.55, 15.631], ["Al", 2.4, 6.378, 16.871], ["Al", 2.4, 3.198, 16.98], ["Cu", 1.204, 0.934, 17.148], ["Cu", 3.596, 0.934, 17.148], ["Al", 4.8, 8.188, 17.438], ["Al", 4.8, 4.991, 17.568], ["Al", 4.8, 2.562, 18.739], ["Al", 2.4, 8.898, 18.824], ["Cu", 5.999, 6.656, 19.089], ["Cu", 3.601, 6.656, 19.089], ["Al", 2.4, 4.416, 19.372], ["Al", 2.4, 1.207, 19.413], ["Al", 4.8, 8.292, 20.634], ["Al", 4.8, 5.088, 20.724], ["Cu", 3.599, 2.844, 20.978], ["Cu", 1.201, 2.844, 20.978], ["Al", 4.8, 0.605, 21.236], ["Al", 2.4, 6.908, 21.326], ["Al", 2.4, 4.489, 22.526], ["Al", 2.4, 1.289, 22.61], ["Cu", 3.599, 8.542, 22.877], ["Cu", 6.0, 8.542, 22.877], ["Al", 4.8, 6.303, 23.142], ["Al", 4.8, 3.108, 23.216]], "upper_crystal": {"fills_the_heights_above_A": 23.822, "vectors_A": [[-4.7997, 0.0, 0.0], [2.3999, -9.4891, 0.0], [2.3999, -3.7956, 1.8978]], "atoms_A": [["Cu", 1.2, 0.949, 17.18], ["Cu", -1.2, 0.949, 17.18], ["Al", 2.4, 4.4, 19.338], ["Al", 0.0, -0.604, 18.818], ["Al", 2.4, 1.209, 19.422], ["Al", 0.0, 2.587, 18.733]]}}, "notes_on_the_results": {"doubts": ["Its disturbed atoms lie in separate layers, or spread over more than 9 Å, so it may include a fault beside the named boundary, and its values are those of the whole."]}, "run_times": ["r²SCAN relaxation between two leads, in our DFT code (114 atoms): 16 s on one H200.", "r²SCAN transmission in our DFT code (162 atoms): 175 s on one H200.", "PBEsol transmission in our DFT code (162 atoms): 141 s on one H200.", "LAK transmission in our DFT code (162 atoms): 247 s on one H200."]}